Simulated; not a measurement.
{"formula": "YRh2Pd3", "space_group": "Cmmm", "property": "electric field gradients and quadrupole couplings", "method": {"name": "r²SCAN", "program": "our DFT code", "known_error": "In our tests on 74 crystals, 83 quadrupole couplings of various elements lay typically 10% from the measured ones, and within 25% four times in five, though small ones can be far off."}, "notes": ["The gradients are for atoms at rest. Vzz is the tensor's principal value of largest size. A coupling is the size of eQVzz/h, for the isotope's tabulated quadrupole moment Q (Stone, IAEA, INDC(NDS)-0833, 2021). A site's number counts its element's sites in the structure's order."], "caution": "Some of these results are doubtful; see the notes after them.", "structure": {"cell": {"a": 5.167, "b": 9.105, "c": 4.387}, "sites": [["Y", "2a", 0, 0, 0], ["Pd", "2c", 0.5, 0, 0.5], ["Pd", "4i", 0, 0.3307, 0], ["Rh", "4f", 0.25, 0.25, 0.5]], "relaxed_in": "r²SCAN", "starting_structure": "a guess, made by putting other elements into a known structure and scaling its cell"}, "values": {"sites": {"Y": {"Vzz_1e21_V_per_m2": 7.47, "asymmetry": 0.16}, "Pd1": {"Vzz_1e21_V_per_m2": 3.52, "asymmetry": 0.13, "Vzz_axis": "along a", "isotope": "105Pd", "quadrupole_coupling_size_MHz": 56.1, "highest_NQR_line_MHz": 16.8}, "Pd2": {"Vzz_1e21_V_per_m2": -1.83, "asymmetry": 0.82, "Vzz_axis": "along c", "isotope": "105Pd", "quadrupole_coupling_size_MHz": 29.2, "highest_NQR_line_MHz": 7.96}, "Rh": {"Vzz_1e21_V_per_m2": 3.8, "asymmetry": 0.66}}}, "ground_state": {"method": "r²SCAN", "program": "our DFT code", "energy_above_hull_meV_per_atom": 169, "magnetic_order": "none"}, "notes_on_the_results": {"notes": ["By Löwdin's projections, Pd1's d orbitals hold 9.22 electrons, and dxy + dx²−y² − (dxz + dyz)/2 − dz² is −0.11, with z along the axis of Vzz; Pd2's d orbitals hold 9.27 electrons, and dxy + dx²−y² − (dxz + dyz)/2 − dz² is +0.16, with z along the axis of Vzz. These counts move charge from anions to cations, so they compare only between sites with like neighbours, and to about 0.03 electron. A positive imbalance makes Vzz more positive, but uneven p orbitals, which aren't counted, often outweigh it.", "The gradient at Pd1 and Pd2 is what is left of large parts that cancel. In our repeats of gradients over 0.3 × 10²¹ V/m² that passed our other checks, our DFT code's and VASP's sizes differed by over a quarter at 3 of 36 sites of Pd and 12 of 55 of Pt.", "At Y and Rh, a coarser mesh of k-points may change the gradient by up to a quarter, or by 0.04 × 10²¹ V/m² where it is small.", "Where the asymmetry is near 1, Vzz's sign and axis say little."]}, "run_times": {"this_property": ["Our DFT code, r²SCAN single point with electric field gradients (6 atoms, 4,096 k-points): 24 s on 16 vCPUs (AMD EPYC).", "Our DFT code, r²SCAN single point with electric field gradients (6 atoms, 1,728 k-points): 32 s on 4 vCPUs (AMD EPYC).", "Our DFT code, r²SCAN single point (6 atoms, 840 k-points): 22 s on 4 vCPUs (AMD EPYC).", "Together these used 10 vCPU-minutes."]}}